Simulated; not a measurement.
{"formula": "Sc5Co2Ag", "space_group": "I4/mcm", "property": "Bader charges", "method": {"name": "r²SCAN, with Bader's analysis of the density", "program": "our DFT code", "known_error": "In our tests on over 100 crystals, our DFT code's and VASP's mean charges of an element differed by 0.01 e in the median, and by about 0.3 e at most, in perchlorates, where our DFT code's match a calculation with all the electrons."}, "notes": ["Sites are numbered by element in the order of the structure's list, and are given only where an element's atoms differ by 0.05 e or more.", "A Bader charge is not an oxidation state: in a salt it's usually smaller, and in an alloy it also counts how the atoms share the space.", "Our own script averages the atoms' charges, and gives any maximum of the density on a bond between two like atoms of a non-metal or metalloid to those atoms.", "Electrons between the atoms, as in an electride, count as an atom's unless the density has a maximum there.", "The remaining notes are on the crystal's structure and ground state.", "r²SCAN puts the magnetic metals Cr, Fe and Co too low in energy beside many of their compounds, so one that has been made can seem unstable, most of all where that element is among its competing phases.", "r²SCAN can give a metal moments that are too large, or that the real one lacks, and can choose the wrong order."], "caution": "The crystal's structure or ground state is in some doubt; see the notes after the results.", "values": {"mean_charges_e": {"Sc": 1.31, "Co": -2.26, "Ag": -1.98}, "charges_of_unlike_sites_e": {"Sc1": 1.36, "Sc2": 1.3}, "mean_basin_volumes_Å3": {"Sc": 13.4, "Co": 26.3, "Ag": 32.9}, "electrons_outside_the_atoms_per_formula_unit": 0.05}, "structure": {"cell": {"a": 7.16, "c": 11.924}, "sites": [["Sc", "4c", 0, 0, 0], ["Sc", "16l", 0.1562, 0.6562, 0.1359], ["Co", "8h", 0.3617, 0.8617, 0], ["Ag", "4a", 0, 0, 0.25]], "relaxed_in": "r²SCAN", "starting_structure": "a calculated one from the Alexandria database"}, "ground_state": {"method": "r²SCAN", "program": "our DFT code", "energy_above_hull_meV_per_atom": 59, "magnetic_order": "ferrimagnetic", "kind_of_order_is_decided_in_this_method": false}, "notes_on_the_results": {"notes": ["The density has maxima away from the nuclei, whose 0.05 electrons per formula unit belong to no atom.", "The remaining notes are on the crystal's structure and ground state.", "The magnetic order is undecided, since the lowest states are too close to rank with confidence."]}, "run_times": {"this_property": ["Our DFT code, r²SCAN single point with Bader charges (16 atoms, 300 k-points, spin-polarised): 56 s on 16 vCPUs (AMD EPYC)."]}}